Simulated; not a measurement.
{"formula": "K2BeO2", "space_group": "P2_1/c", "property": "electric field gradients and quadrupole couplings", "method": {"name": "r²SCAN", "program": "dft", "known_error": "In our tests on 74 crystals, 83 quadrupole couplings of various elements lay typically 10% from the measured ones, and within 25% four times in five, though small ones can be far off."}, "notes": ["The gradients are for atoms at rest. Vzz is the tensor's principal value of largest size. A coupling is the size of eQVzz/h, for the isotope's tabulated quadrupole moment Q (Stone, IAEA, INDC(NDS)-0833, 2021). A site's number counts its element's sites in the structure's order.", "The remaining notes are on the crystal's structure and ground state.", "The gap in r²SCAN is typically 20 to 30% too narrow, by our tests."], "caution": "Some of these results are doubtful; see the notes after them.", "structure": {"cell": {"a": 7.078, "b": 5.706, "c": 10.61, "beta": 132.14}, "sites": [["K", "4e", 0.1607, 0.0624, 0.2573], ["K", "4e", 0.2504, 0.6603, 0.1107], ["Be", "4e", 0.3998, 0.084, 0.0243], ["O", "4e", 0.2499, 0.2029, 0.058], ["O", "4e", 0.3265, 0.6392, 0.4088]], "relaxed_in": "r²SCAN", "starting_structure": "a calculated one from the Materials Project"}, "values": {"sites": {"K1": {"Vzz_1e21_V_per_m2": 1.69, "asymmetry": 0.62, "Vzz_axis": "at 89° to its shortest bond (to O)", "isotope": "39K", "quadrupole_coupling_size_MHz": 2.47, "highest_NQR_line_MHz": 1.31}, "K2": {"Vzz_1e21_V_per_m2": -1.32, "asymmetry": 0.88, "Vzz_axis": "at 36° to its shortest bond (to O)", "isotope": "39K", "quadrupole_coupling_size_MHz": 1.92, "highest_NQR_line_MHz": 1.08}, "Be": {"Vzz_1e21_V_per_m2": 1.23, "asymmetry": 0.52, "isotope": "9Be", "quadrupole_coupling_size_MHz": 1.57, "highest_NQR_line_MHz": 0.818}, "O1": {"Vzz_1e21_V_per_m2": 2.37, "asymmetry": 0.66, "isotope": "17O", "quadrupole_coupling_size_MHz": 1.47, "highest_NQR_line_MHz": 0.411}, "O2": {"Vzz_1e21_V_per_m2": 1.83, "asymmetry": 0.4, "isotope": "17O", "quadrupole_coupling_size_MHz": 1.13, "highest_NQR_line_MHz": 0.329}}}, "ground_state": {"method": "r²SCAN", "program": "dft", "energy_above_hull_meV_per_atom": 1, "magnetic_order": "none"}, "notes_on_the_results": {"notes": ["Where the asymmetry is near 1, Vzz's sign and axis say little.", "The remaining notes are on the crystal's structure and ground state.", "Learned potentials relaxed some other structures of this formula and put them higher, and DFT didn't calculate them, so one may still be lower."]}, "run_times": {"this_property": ["r²SCAN single point with electric field gradients (20 atoms, 120 k-points): 8 s on 16 vCPUs (AMD EPYC)."]}}